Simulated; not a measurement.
{"formula": "MnS2", "space_group": "Pnnm", "property": "surface energy and work function", "of": {"face": "(1 0 1)", "termination": "S, with Mn at 0.64 Å beneath it as cut"}, "method": {"name": "r²SCAN on a slab", "program": "dft", "known_error": "In our r²SCAN tests on four faces of Fe and Ni, work functions were 0.25 to 1.0 eV too low, and Fe's mean surface energy matched measurement; other magnets' are untested."}, "notes": ["The slab was started in the crystal's magnetic order, and no other was tried at the face.", "The surface stress is rough: in our test on one face of a metal, it went from 0.8 to 1.9 N/m with the mesh and the thickness.", "The moments are sizes, for each element's outermost atoms, however deep those lie. Each is within a sphere whose radius is about 0.4 of its atom's shortest bond, so a change in that bond at the face changes the value by that alone.", "The cut breaks 11.0 Mn–S (2.37 Å) bonds per nm², for the two new faces together.", "The slab is bare and stoichiometric. A learned potential (PET-OMat) chose its cut and starting positions, from which r²SCAN relaxed it. A reconstruction may have been missed, and no other thickness was tried.", "The remaining notes are on the crystal's structure and ground state.", "Without a U, r²SCAN can turn an insulating sulfide or selenide with moments into a metal, as r²SCAN did GaV₄S₈ in our tests, though most such metals had no gap in HSE06 either.", "r²SCAN can give a metal moments that are too large, or that the real one lacks, and can choose the wrong order.", "r²SCAN's large moments on Mn made several metals' volumes over 5% too large in our tests."], "structure": {"cell": {"a": 5.058, "b": 5.938, "c": 3.481}, "sites": [["Mn", "2a", 0, 0, 0], ["S", "4g", 0.2229, 0.3685, 0]], "relaxed_in": "r²SCAN", "starting_structure": "a calculated one from the Materials Project", "slab": {"atoms": 24, "thickness_A": 11.5, "surface_cell": {"a": 5.94, "b": 6.14, "gamma": 90.0}}}, "values": {"surface_energy_J_per_m2": 0.6, "work_function_eV": 5.56, "tensile_surface_stress_averaged_over_directions_N_per_m": 2.4, "outer_atoms_move_out_from_slab_middle_A": {"S": 0.04}, "moment_within_spheres_of_topmost_atoms_μB": {"Mn": 3.57}, "their_moment_within_spheres_in_the_crystal_μB": {"Mn": 3.49}}, "ground_state": {"method": "r²SCAN", "program": "dft", "energy_above_hull_meV_per_atom": 160, "magnetic_order": "ferromagnetic"}, "notes_on_the_results": {"notes": ["The remaining notes are on the crystal's structure and ground state.", "The crystal lies 160 meV per atom above another structure of this formula, one built by analogy with a form of VS₂, in space group P-3m1."]}, "run_times": {"this_property": ["The learned potential PET-OMat, first guess at the structure, which DFT may not use (6 atoms): 10 s on 4 vCPUs (AMD EPYC).", "The learned potential PET-OMat, screening and relaxations of candidate slabs, 4 runs (at most 96 atoms): from 22 s (1 face) to 3.1 min (14 faces) on 16 vCPUs, summing to 4.4 min.", "r²SCAN relaxation in a fixed cell, 3 runs (spin-polarised, cell with vacuum): from 30 s (12 atoms, 88 k-points, 6 steps) to 51 s (24 atoms, 42 k-points, 7 steps) on 16 vCPUs (AMD EPYC), summing to 2.0 min.", "r²SCAN single point, 6 runs (spin-polarised): from 15 s (12 atoms, 176 k-points, cell with vacuum) to 53 s (18 atoms, 160 k-points, cell with vacuum) on 16 vCPUs (AMD EPYC), summing to 2.9 min.", "Together these used 2.5 vCPU-hours.", "These runs were for 3 cuts of its faces together."]}}